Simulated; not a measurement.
{"formula": "BSeF", "space_group": "R3m", "property": "Raman spectrum", "method": {"name": "harmonic modes at Γ, from force constants by displacements in r²SCAN+rVV10, and Born charges and Raman tensors by perturbation theory in r²SCAN, with Placzek's formula for a powder's areas at 532 nm and 300 K, off resonance", "program": "The DFT code, with our own scripts for the modes, their symmetries and their areas", "known_error": "In our tests on 40 insulators, half of 110 measured Raman lines were met within 1.4%, and nine in ten within 7%; the line of largest area was the one that is measured strongest in 8 of 10 crystals (whose spectra we took from memory), and no efficiency was set against a measured one."}, "notes": ["Strongest means of largest area. Widths aren't calculated, and a narrow line may stand taller.", "Only a few kinds of bond are examined in naming a mode's motion, so it may also stretch others.", "Stability away from Γ wasn't calculated.", "The remaining notes are on the crystal's structure and ground state.", "The gap in r²SCAN+rVV10 is typically 20 to 30% too narrow, by our tests."], "structure": {"cell": {"a": 3.276, "c": 15.352}, "sites": [["B", "3a", 0, 0, 0], ["Se", "3a", 0, 0, 0.3932], ["F", "3a", 0, 0, 0.9127]], "relaxed_in": "r²SCAN+rVV10", "starting_structure": "a calculated one from the Alexandria database"}, "values": {"lines_allowed_by_symmetry": 4, "strongest_line_cm-1": 413, "strongest_line_percent_of_area": 49, "strongest_line_efficiency_1e-9_per_cm_per_sr": 390, "total_efficiency_1e-9_per_cm_per_sr": 800, "lines": [{"frequency_cm-1": 213, "symmetry": "E", "area_percent_of_strongest": 20, "kinetic_energy_and_motion": "F 80%, Se 20%"}, {"frequency_cm-1": 413, "symmetry": "A1", "area_percent_of_strongest": 100, "kinetic_energy_and_motion": "F 53%, Se 27%, B 20%; shifts BF groups"}, {"frequency_cm-1": 552, "symmetry": "E", "area_percent_of_strongest": 52, "kinetic_energy_and_motion": "B 90%; turns BF groups"}, {"frequency_cm-1": 1229, "symmetry": "A1", "area_percent_of_strongest": 31, "kinetic_energy_and_motion": "B 70%, F 30%; stretches B–F"}], "optical_modes_by_where_symmetry_allows_them": {"Raman and infrared": "2A1 + 2E"}, "mean_electronic_permittivity": 4.46}, "ground_state": {"method": "r²SCAN+rVV10", "program": "dft", "energy_above_hull_meV_per_atom": 30, "magnetic_order": "none"}, "notes_on_the_results": {"notes": ["In the vibration at 413 cm⁻¹, with the largest move of an atom taken as 0.1 Å, the first-order changes of length include +0.02 Å for B–F (1.34 Å long) and +0.05 Å for B–Se (2.10 Å long).", "Polar modes are given at their transverse frequencies, with only the Raman area that is scattered within about 15 cm⁻¹ of those. Their longitudinal and oblique waves scatter at other frequencies, up to 1284 cm⁻¹, and are left out of the lines, the total and the shares."]}, "run_times": {"this_property": ["r²SCAN+rVV10 finite-difference Γ-point phonons with their ground state (3 atoms, 196 k-points): 29 s on 4 vCPUs (Intel Xeon).", "r²SCAN DFPT permittivity and Born charges with their ground state (3 atoms, 196 k-points, further k-points of its own for the field's response): 15 s on 4 vCPUs (AMD EPYC).", "r²SCAN DFPT Raman tensors and χ⁽²⁾ with their ground state (3 atoms, 5×5×5 k-mesh, 13×13×13 k-mesh for the density and further k-points of its own for the field's response): 37 s on 16 vCPUs (Intel Xeon).", "Together these used 13 vCPU-minutes."]}}